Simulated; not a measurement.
{"formula": "Mg2Ag8In", "space_group": "Imm2", "property": "relaxed structure and formation energy", "method": {"name": "r²SCAN", "program": "dft", "known_error": "On alloys and other crystals with few anions or none in our tests, it missed measured formation enthalpies by 0.05 eV per atom and volumes by 1.5% on average. Its competing phases and elements may have used any of our builds. Put on one zero, their energies agreed within 0.13 meV per atom in nine of ten, but about one magnetic run in fifty ended in another state."}, "notes": ["A learned potential took the relaxation's first steps, and DFT finished it. No distortion of lower symmetry was looked for, except any that an order of spins or orbitals brings, so the crystal may be unstable against one.", "The hull is built from a list of measured and predicted phases of these elements, in the same method. Most of those were relaxed by a learned potential and then loosely by DFT, which in a few left the potential's cell as it was.", "In our tests the cohesive energies of 22 transition metals missed by 0.4 eV per atom on average, and a compound carries its elements' errors in proportion.", "The states at the Fermi level are averaged over about 0.1 eV.", "A label such as Ag1 counts that element's sites, in the structure's order.", "The formation energy is relative to hcp Mg, fcc Ag and tetragonal In.", "Our list of phases has no other structure of this formula, so none was compared."], "values": {"formation_energy_eV_per_atom": -0.069, "energy_above_hull_meV_per_atom": 43, "cohesive_energy_eV_per_atom": 2.69, "band_gap_eV": 0.0, "states_at_fermi_level_per_eV_per_atom": 0.28, "unenhanced_sommerfeld_coefficient_mJ_per_K2_per_mol_of_atoms": 0.65, "density_g_per_cm3": 8.4, "volume_Å3_per_atom": 18.45, "magnetic_order": "none", "dimensions_of_bonding": 3, "is_polar": true, "nearest_neighbours_Å": {"Ag–Ag": 2.77, "Mg–Ag": 2.77, "Ag–In": 2.86}, "neighbours": {"Mg": "12 Ag at 2.77 to 3.36 Å", "Ag1": "6 Ag (2 at 2.85, 2 at 2.90 and 2 at 3.03 Å), 4 Mg at 2.92 Å and 1 In at 2.95 Å", "Ag2": "2 Mg at 2.78 Å, 8 Ag (2 at 2.83, 4 at 2.95 and 2 at 3.03 Å) and 2 In at 3.14 Å [cuboctahedron]", "Ag3": "8 Ag at 2.85 to 3.01 Å, 3 Mg (1 at 2.93 and 2 at 3.02 Å) and 1 In at 2.94 Å [distorted cuboctahedron]", "Ag4": "6 Ag at 2.77 to 2.92 Å, 3 Mg (2 at 2.77 and 1 at 2.84 Å) and 1 In at 2.86 Å", "Ag5": "7 Ag at 2.77 to 3.01 Å, 2 In at 2.95 Å and 3 Mg (1 at 3.15 and 2 at 3.36 Å)", "In": "11 Ag at 2.86 to 3.14 Å"}, "shortest_distances_of_other_pairs_Å": {"Mg–Mg": 3.79}, "lowest_mixture_of_other_formulas": [{"formula": "MgAg3", "space_group": "Cmcm", "share_of_atoms": 0.591, "formation_energy_eV_per_atom": -0.13, "structure_is_by_analogy": true}, {"formula": "Ag3In", "space_group": "Pmmn", "share_of_atoms": 0.273, "formation_energy_eV_per_atom": -0.054, "structure_is_by_analogy": true}, {"formula": "Mg3Ag7In2", "space_group": "I4/mmm", "share_of_atoms": 0.136, "formation_energy_eV_per_atom": -0.15, "structure_is_from": "Alexandria"}], "energy_above_that_mixture_meV_per_atom": 43}, "structure": {"cell": {"a": 4.44, "b": 12.622, "c": 7.242}, "sites": [["Mg", "4d", 0, 0.35, 0], ["Ag", "2a", 0, 0, 0.4954], ["Ag", "2b", 0, 0.5, 0.281], ["Ag", "4d", 0, 0.1539, 0.7833], ["Ag", "4d", 0, 0.1961, 0.2858], ["Ag", "4d", 0, 0.3462, 0.5645], ["In", "2a", 0, 0, 0.0882]], "relaxed_in": "r²SCAN", "before_relaxation": {"source": "a calculated one from the Alexandria database", "space_group": "Imm2", "cell": {"a": 4.469, "b": 13.022, "c": 7.188}, "sites": [["Mg", "4d", 0, 0.3496, 0], ["Ag", "2a", 0, 0, 0.4925], ["Ag", "2b", 0, 0.5, 0.2781], ["Ag", "4d", 0, 0.1557, 0.7797], ["Ag", "4d", 0, 0.196, 0.2862], ["Ag", "4d", 0, 0.3482, 0.5637], ["In", "2a", 0, 0, 0.0848]]}}, "notes_on_the_results": {"notes": ["No lower state came from starting with parallel spins."]}, "run_times": {"relaxation_and_ground_state": ["The learned potential PET-MAD, first guess at the structure, which DFT may not use (11 atoms): 9 s on 4 vCPUs (AMD EPYC).", "r²SCAN single point, 5 runs (11 atoms): from 12 s (192 k-points, light settings) to 50 s (192 k-points, spin-polarised, light settings) on 4 vCPUs, summing to 2.4 min.", "r²SCAN relaxation, 2 runs (11 atoms, 5 steps): 15 s (192 k-points) and 45 s (480 k-points) on 16 vCPUs (Intel Xeon).", "r²SCAN single point with band energies (11 atoms, 240 k-points, bands at 193 k-points): 32 s on 16 vCPUs (Intel Xeon).", "Together these used 35 vCPU-minutes."]}}